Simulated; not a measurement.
{"formula": "CaPbCu2F8", "space_group": "I-4", "property": "effective masses", "method": {"name": "r²SCAN without spin–orbit coupling or phonons, as the bare bands' conductivity masses, averaged over each edge's carriers at 300 K", "program": "The DFT code and BoltzTraP2 26.3.1"}, "notes": ["A carrier's mass is the harmonic mean over directions.", "The distance to the next band is the least at one k-point, among the states within 0.1 eV of the edge.", "A density-of-states mass is that of one band with both spins which would hold as many carriers.", "Spin–orbit coupling on its heavy atoms can change the masses markedly.", "The moments are held in their order, which a real crystal may have lost at 300 K. Another order, even of nearly the same energy, can halve or double a heavy mass.", "Values are capped at 50 mₑ. A heavier mass is only rough, and the interpolation's noise can make it far too light.", "Coordinates of k are in the reciprocal axes of the conventional cell.", "The remaining notes are on the crystal's structure and ground state.", "r²SCAN can choose the wrong magnetic order, or give one to a crystal that really has none."], "caution": "Some of these results are doubtful; see the notes after them.", "structure": {"cell": {"a": 5.586, "c": 10.548}, "sites": [["Ca", "2a", 0, 0, 0], ["Pb", "2c", 0, 0.5, 0.25], ["Cu", "2b", 0, 0, 0.5], ["Cu", "2d", 0, 0.5, 0.75], ["F", "8g", 0.1216, 0.2041, 0.8074], ["F", "8g", 0.1587, 0.7158, 0.4506]], "relaxed_in": "r²SCAN", "starting_structure": "a calculated one from the Alexandria database"}, "values": {"electron_mass_mₑ": 23, "electron_masses_by_direction_mₑ": {"in the ab plane": 30, "along c": 15}, "electron_density_of_states_mass_mₑ": 11, "effective_density_of_conduction_states_at_300_K_per_cm3": 9.6e+20, "conduction_bottom_at": "Γ", "distance_to_the_next_conduction_band_of_its_spin_eV": 3.48, "distance_to_the_conduction_bottom_of_the_other_spin_eV": 0.04, "hole_mass_mₑ": 4.0, "hole_masses_by_direction_mₑ": {"in the ab plane": 2.7, "along c": "over 50"}, "hole_density_of_states_mass_mₑ": 7.4, "effective_density_of_valence_states_at_300_K_per_cm3": 5.1e+20, "valence_top_at": "zone-boundary point k = (0.5, 0, 0.5)", "distance_to_the_next_valence_band_of_its_spin_eV": 0.2, "distance_to_the_valence_top_of_the_other_spin_eV": 0.24}, "ground_state": {"method": "r²SCAN", "program": "dft", "energy_above_hull_meV_per_atom": 79, "magnetic_order": "ferrimagnetic", "kind_of_order_is_decided_in_this_method": false}, "notes_on_the_results": {"notes": ["Holes, whose edge lies at the zone-boundary point k = (0.5, 0, 0.5): 2.72 mₑ in the ab plane and 62 along c, with a harmonic mean of 4.00. Their density-of-states mass, that of one band with both spins which would hold as many carriers as all their valleys do, is 7.41 mₑ. At the edge's own wavevector, the next band of its spin lies 0.29 eV lower. Among the states within 0.1 eV of the edge, that vertical distance falls to about 0.20 eV. The other spin's edge lies about 0.24 eV lower.", "HSE06 puts the valence top near k = (0.57, 0, 0.03), so the holes' masses may differ from these.", "The gap of these bands, 1.66 eV, is well under HSE06's, 4.12, but HSE06 can overstate the gaps of such compounds, so either may be the nearer.", "The remaining notes are on the crystal's structure and ground state.", "The magnetic order is undecided, since the lowest states are too close to rank with confidence. Its opposed Cu moments are equal, as in an antiferromagnet, and it counts as ferrimagnetic only because no symmetry relates their sites.", "The gap depends on the order: in r²SCAN and on the same k-points, another state, with a net moment of 2.0 μB per formula unit, has a gap that is 0.07 eV narrower.", "Without a U, the gap in r²SCAN of a compound with moments on an open d shell can be several times too narrow."], "on_the_method": {"known_error": "We have no test on magnets or on bands as narrow as its electrons' and holes', whose masses depend strongly on the functional, and whose real carriers often hop as small polarons."}}, "run_times": {"this_property": ["r²SCAN single point with band energies, 5 runs (12 atoms, 256 k-points, spin-polarised): from 7 s (bands at 1 k-point) to 63 s (bands at 320 k-points) on 16 vCPUs, summing to 2.4 min.", "BoltzTraP2, band interpolation and Boltzmann transport (12 atoms, 7 bands, 321 irreducible k-points): 7 s on 4 vCPUs (AMD EPYC).", "Together these used 38 vCPU-minutes."]}}